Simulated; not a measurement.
{"formula": "RbI", "space_group": "Fm-3m", "property": "the electronic and static permittivities, Born charges and optical vibrations at Γ", "method": {"name": "the dielectric response, starting from the crystal as relaxed in LDA", "program": "our DFT code", "run_in": "LDA", "as_run": ["Our DFT code calculated the response to a field and the vibrations at Γ by perturbation theory in LDA, for the relaxed crystal."], "by_quantity": ["birefringence: LDA, of the electrons alone, at long wavelengths; in size", "refractive index: LDA, of the electrons alone, at long wavelengths"], "in_general": "Perturbation theory gives the electronic permittivity and, except in most magnets, the Born charges. Where it can't take the ground state's functional, another stands in. Harmonic vibrations give the ions' part. Against measurements, r²SCAN's electronic permittivity was typically 5% off (HSE06's 2%), at worst 31% high or 66% low, and the top frequency 3%. Across 120 crystals, r²SCAN's static permittivity was typically 4% off below 20, and 21% above. Our DFT code gives the electrons' response and force constants. A repeat uses VASP. Our own scripts take slopes where runs give only forces or Berry phases, impose symmetry and sum rules, find the modes, and apply Gonze and Lee's formulas."}, "notes": ["Our DFT code calculated the response to a field and the vibrations at Γ by perturbation theory in LDA, for the relaxed crystal."], "values": {"electronic_permittivity": 3.04, "static_permittivity": 4.9, "refractive_index": 1.742, "birefringence": 0, "lowest_optical_vibration_at_Γ_in_cm⁻¹": 85, "highest_vibration_at_Γ_without_the_longitudinal_shift_in_cm⁻¹": 85, "highest_vibration_at_Γ_with_the_longitudinal_shift_in_cm⁻¹": 109}, "structure": {"cell": {"a": 7.105}, "sites": [["Rb", "4a", 0, 0, 0], ["I", "4b", 0.5, 0.5, 0.5]], "relaxed_in": "LDA", "starting_structure": "a measured one from the Crystallography Open Database"}, "notes_on_the_results": {"notes": ["Electronic permittivity ε∞, with the ions held: 3.04. Well below the gap and above the vibrations, the mean gives a refractive index of 1.742.", "Born charges in e, as means over directions: Rb +1.13, I −1.13.", "Static permittivity, with the ions free and the cell held: 4.92. The ions' part comes from the vibration at 85 cm⁻¹, whose kinetic energy is 60% Rb and 40% I.", "Optical vibrations at Γ, without the longitudinal shift, in cm⁻¹: 85* (×3). Those marked * are infrared-active. With the field that a long polar wave brings, the highest frequency in any direction is 109 cm⁻¹."]}, "run_times": {"this_calculation": ["Our DFT code, LDA DFPT Γ-point phonons, permittivity and Born charges with their ground state (2 atoms, 5×5×5 k-mesh, 6×6×6 k-mesh for the field's response in a reduced basis): 26 s on 4 vCPUs (Intel Xeon)."]}}